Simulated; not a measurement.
{"series": "Knocking Ti, kicked with all its shared ligands, off bare TiN(100), along the normal, after a modification (N replaced by O)", "what_changes": "the coverage, and with it the site", "about": "These values are gathered from the members' own records, and the series may have further members that aren't given here. A pair of members is compared in the methods that have both. The methods disagree on it if two put it in opposite orders, each by more than any stated margin, and it's otherwise too close to tell if one is within that margin. Signs are counted likewise. A percentage is null where the mean size is within the margin. Agreement between methods doesn't show that they're right.", "quantities": [{"quantity": "the least kick that takes it off, in eV", "methods_and_checks": ["Molecular dynamics in r²SCAN in VASP, on few k-points, with each threshold found to within 3%. Where surfaces are compared, each has one site, chosen for its few bonds to the host, and beside a foreign atom if any is. It needn't be the easiest site. A group's atoms all get the same velocity, and the threshold for a recoil of just one of them could be quite different. A sample was searched again in other functionals. Three thresholds in r²SCAN were checked against electron-beam damage. A threshold's largest part is the energy to free an atom, which was checked by 24 elements' cohesive energies, without zero-point or spin–orbit terms. In r²SCAN those are a mean of 0.36 eV (6%) off, and the differences between elements 0.51 eV (25%), of which 94% have the right sign. The three thresholds meet the marks that were set beforehand, and those differences miss theirs, of 20%. Neither check has a surface of this sort, so it's unchecked."], "members": [{"member": "2 in the cell, or 2.8 per nm²: TiO₂ from atom 48, with 11 bonds to N and Ti", "r²SCAN": 15.9}, {"member": "4 in the cell, or 5.6 per nm²: TiO₂ from atom 40, with 11 bonds to N and Ti", "r²SCAN": 16.7}, {"member": "6 in the cell, or 8.4 per nm²: TiO₃ from atom 40, with 14 bonds to N and Ti", "note": "TiO₂ leaves.", "r²SCAN": 22.8}, {"member": "8 in the cell, or 11.2 per nm²: TiO₄ from atom 49, with 16 bonds to O and Ti", "note": "TiO₃ leaves.", "r²SCAN": 31.0}]}, {"quantity": "the frozen removal energy, in eV", "methods_and_checks": ["In VASP, on few k-points. The energy to take the kicked atoms far away with every atom frozen, theirs and the slab's, as single points on the r²SCAN structure. The slab and the free atoms are each neutral, and each the lowest that a few starting spins led to. The other methods start from r²SCAN's electronic states, and only rVV10 has long-range dispersion. Nothing relaxes, so it's more than a desorption energy. It can't be measured."], "members": [{"member": "2 in the cell, or 2.8 per nm²: TiO₂ from atom 48, with 11 bonds to N and Ti", "r²SCAN": 16.36, "r²SCAN+rVV10": 16.85, "PBEsol": 16.89, "RPBE": 13.99}, {"member": "4 in the cell, or 5.6 per nm²: TiO₂ from atom 40, with 11 bonds to N and Ti", "r²SCAN": 16.5, "r²SCAN+rVV10": 17.0, "PBEsol": 17.11, "RPBE": 14.18}, {"member": "6 in the cell, or 8.4 per nm²: TiO₃ from atom 40, with 14 bonds to N and Ti", "r²SCAN": 20.97, "r²SCAN+rVV10": 21.57, "PBEsol": 21.55, "RPBE": 17.98}, {"member": "8 in the cell, or 11.2 per nm²: TiO₄ from atom 49, with 16 bonds to O and Ti", "r²SCAN": 26.4, "r²SCAN+rVV10": 27.06, "PBEsol": 27.28, "RPBE": 23.21}], "agreement": {"margin": 0.1, "all methods": {"on_each_member's_sign": {"agree": 4, "disagree": 0}, "on_each_pair's_order": {"agree": 6, "disagree": 0}}, "r²SCAN+rVV10 against r²SCAN": {"on_each_member's_sign": {"agree": 4, "disagree": 0}, "on_each_pair's_order": {"agree": 6, "disagree": 0}, "mean_difference": 0.563, "mean_absolute_difference_as_percent_of_the_mean_size": 2.8, "mean_absolute_difference_in_changes_between_members_as_percent_of_their_mean_size": 1.8}, "PBEsol against r²SCAN": {"on_each_member's_sign": {"agree": 4, "disagree": 0}, "on_each_pair's_order": {"agree": 6, "disagree": 0}, "mean_difference": 0.65, "mean_absolute_difference_as_percent_of_the_mean_size": 3.2, "mean_absolute_difference_in_changes_between_members_as_percent_of_their_mean_size": 3.1}, "RPBE against r²SCAN": {"on_each_member's_sign": {"agree": 4, "disagree": 0}, "on_each_pair's_order": {"agree": 6, "disagree": 0}, "mean_difference": -2.72, "mean_absolute_difference_as_percent_of_the_mean_size": 13.5, "mean_absolute_difference_in_changes_between_members_as_percent_of_their_mean_size": 9.3}}}]}